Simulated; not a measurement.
{"formula": "RbLiLa2S4", "space_group": "Cmcm", "property": "Bader charges", "method": {"name": "r²SCAN+rVV10, with Bader's analysis of the density", "program": "our DFT code", "known_error": "In our tests on over 100 crystals, our DFT code's and VASP's mean charges of an element differed by 0.01 e in the median, and by about 0.3 e at most, in perchlorates, where our DFT code's match a calculation with all the electrons."}, "notes": ["Sites are numbered by element in the order of the structure's list, and are given only where an element's atoms differ by 0.05 e or more.", "A Bader charge is not an oxidation state: in a salt it's usually smaller, and in an alloy it also counts how the atoms share the space.", "Our own script averages the atoms' charges, and gives any maximum of the density on a bond between two like atoms of a non-metal or metalloid to those atoms.", "The remaining notes are on the crystal's structure and ground state.", "The gap in r²SCAN+rVV10 is typically 20 to 30% too narrow, by our tests."], "values": {"mean_charges_e": {"Rb": 0.82, "Li": 0.87, "La": 1.91, "S": -1.38}, "charges_of_unlike_sites_e": {"S1": -1.36, "S2": -1.44, "S3": -1.36}, "mean_basin_volumes_Å3": {"Rb": 28.3, "Li": 3.5, "La": 21.5, "S": 35.3}}, "structure": {"cell": {"a": 4.244, "b": 14.132, "c": 14.402}, "sites": [["Rb", "4c", 0, 0.1061, 0.25], ["Li", "4c", 0, 0.8334, 0.25], ["La", "8f", 0, 0.3664, 0.0598], ["S", "4a", 0, 0, 0], ["S", "4c", 0, 0.4207, 0.25], ["S", "8f", 0, 0.2598, 0.61]], "relaxed_in": "r²SCAN+rVV10", "starting_structure": "a calculated one from the Alexandria database"}, "ground_state": {"method": "r²SCAN+rVV10", "program": "our DFT code", "energy_above_hull_meV_per_atom": 5, "magnetic_order": "none"}, "run_times": {"this_property": ["Our DFT code, r²SCAN+rVV10 single point with Bader charges (16 atoms, 96 k-points): 15 s on 16 vCPUs (AMD EPYC)."]}}